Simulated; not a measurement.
{"title": "Selective deposition: a molecule's loss from a full layer of SiMe₃(NMe₂) [(dimethylamino)trimethylsilane] on bare W(110), by H₂O [water]", "notation": "A star marks what is bound to the surface. Where an atom or a bond is called the face's, it may be the layer's.", "scope": "Only a few sorts of loss were searched, and “the by-product” is whatever leaves the layer. The co-reactant has to react within the layer. Any that splits elsewhere on the metal and diffuses in is left out. No other isomer of what leaves was searched.", "series": [{"series": "Selective deposition: a molecule's loss from a layer of SiMe₃(NMe₂) [(dimethylamino)trimethylsilane] on each surface, by H₂O [water]", "what_changes": "the surface"}, {"series": "Selective deposition: a molecule's loss from a layer of each inhibitor on bare W(110), by H₂O [water]", "what_changes": "the inhibitor"}, {"series": "Selective deposition: a molecule's loss from a layer of SiMe₃(NMe₂) [(dimethylamino)trimethylsilane] on bare W(110), by each co-reactant", "what_changes": "the co-reactant"}], "method": {"slab": "The slab was cut from the bulk crystal, with 4 atomic layers. The lowest 2 are held at the bulk's places. Its pattern was then repeated in a wider cell. It carries a layer of SiC₅H₁₄N from SiMe₃(NMe₂), held by C–W and N–W bonds (SiMe₃(NMe₂) → SiC₅H₁₄N* + ½ H₂), with 3 in the cell, or 2.0 per nm². Learned potentials proposed that packing, and it's full by our own criterion. For each sort of loss up to three molecules were tried, from the half that the potential finds better held (or the nearest pairs, for a disulfide), and the easiest is given. A weaker one may go sooner, and the last ones later. For this record DFT relaxed all but the 42 held atoms of the slab's 147 (W₈₄Si₃C₁₅H₄₂N₃), in a periodic cell of 12.94 by 12.94 Å at 118° (1.48 nm²) that is 27.5 Å high.", "dft": "Plane-wave PAW DFT, with a cutoff of 540 eV (around which the plane waves fade out), a 2×2 mesh of k-points shifted from Γ by 0.5 and 0.5 of a step, Gaussian smearing of 0.2 eV and a dipole correction. Each gas is one molecule in a box, at the same cutoff. Structures were converged on r²SCAN+rVV10's own forces, to 0.03 eV/Å unless a doubt says otherwise, by our optimiser, in which a learned potential only chooses the next point. Each energy is then a single point with a search for lower electronic states, magnetic ones included. The values in optB88-vdW, rev-vdW-DF2 and RPBE are such single points on r²SCAN+rVV10's structures, and not those methods' own minima or saddles. RPBE has no dispersion term, so can put a state that dispersion binds, as it does a large adsorbed molecule, far too high.", "search_for_poses": "The bound state is the lowest unreacted one that the searches for reactions met, so only places near the reacting sites were tried.", "search_for_reactions": "The sorts of reaction were chosen by rule, from the molecule's groups and the face's sites. Each was searched with the potential PET-MAD (PET-MAD-S 1.6, learned from r²SCAN without spin), with D3(BJ) added, from many docked starts at a few sites of each kind, by climbing from half-made bonds and by driving them. DFT followed the likeliest paths of the likeliest sorts, going by their tops and by how firmly their products are held. A product is its own path's, and a lower one may lie at another site. A saddle has a negative curvature in DFT, and was followed down on both sides. No barrier was searched for between the gas, the bound state and a path's own start. A lower path, or another reaction altogether, may exist.", "warnings": "The optimiser's points go through the program's interface for dynamics, which can warn of a trajectory's energy whenever the search jumps to an unrelated structure. A real change of electronic state at a given structure shows against its single point, and is then listed as a doubt.", "states": "All of these are r²SCAN+rVV10's, unless a key names another method. An atom's number is its place in the cell, and a bonded neighbour is any atom within about 1.3 times the sum of the covalent radii, which at a saddle can be a mere contact. Energies count from the surface before the step, with any arriving gas far away. An imaginary wavenumber is from DFT's curvature along a direction that the optimiser's model gave, so its size is a lower limit. Where a molecule has no bound empty level, its LUMO is a state of its box. The dipole is the whole cell's, and is positive where its positive end is on top. Lists of vibrations hold the other atoms still, and so can give a smaller imaginary one. Positions are those of the molecule and the atoms that hold it, with the vacuum along +z."}, "known_errors": ["This method's transition states missed our check against measurements: r²SCAN+rVV10 put 18 of 19, mostly of small molecules on silicon and metals, lower against the gas than experiments do, and was off by 0.38 eV on average (76% of their mean size, or 3.7 decades in a rate at 250 °C), and rev-vdW-DF2 by 0.30 eV (59%). A second check judged r²SCAN+rVV10's mean errors by pass marks that we fixed beforehand. Its measurements are mostly of small molecules, and its desorptions mostly of weakly bound ones, near 200 K. The 55 free-energy barriers to desorption from metals were 22% off, mostly too high, which passes, but is no better than guessing one value for all (rev-vdW-DF2 was 30% off, mostly too low, and misses). Without Au and Ag r²SCAN+rVV10's error is 32%, which would miss. The 31 on bare oxides and graphite were 18% off, which passes (rev-vdW-DF2 was 29% off, and misses). The 20 prefactors of desorption were 1.5 decades off, mostly too high, which only just passes, but is no better than guessing one value for all. The 16 free-energy barriers to a first reaction on metals were 26% off, mostly too low, which misses (rev-vdW-DF2 was 26% off, mostly too low, and misses). The 14 free-energy barriers to a layer's decomposition on metals were 51% off, mostly too high, which misses, and is no better than guessing one value for all (rev-vdW-DF2 was 50% off, and misses). The worst was four times too high, in a perfect layer that left its fragments no free site, and 3 more layers gave no value. The 10 chances that a precursor reacts at a collision were 4.2 decades off, too high in 8, which misses, and is no better than guessing one value for all (rev-vdW-DF2 was 4.0 decades off, too high in 8, and misses). About half of those references are our estimates from the dose that saturates a face, whereas the calculation is for its best site. The 12 chances that H₂ or CH₄ reacts at a collision with a metal were 1.6 decades off, too high in 12, which passes (rev-vdW-DF2 was 1.0 decades off, too high in 10, and passes). The 43 full layers' densities were 27% off, which misses. On metals the outcome was right for 42 of 43 molecules that react on heating, and 18 of 27 that leave whole, which misses. Another 5 of its slowest cases hadn't ended. No rate was checked for a precursor of Mo, Ru or Hf, on a native oxide, or for any precursor on a layer.", "Outside the rates, energies are electronic ones, extrapolated to no smearing, with no zero-point, thermal or entropy terms and no spin–orbit coupling. They hold for this slab and coverage, and the slab's size wasn't varied for this case.", "The layer is one small, perfect patch, and its neighbours' rearranging adds noise to every energy. A molecule beside a gap, a step or an earlier loss may go much sooner. One that has made further bonds to the face or to its neighbours, which this layer leaves out, may go much later.", "These are calculated steps on ideal slabs, and no forecast of whether or where a film grows, even where the methods agree. A rule that we built on such steps called 22 of 50 published cases of selective deposition rightly (44%), where always saying “no selectivity” gets 25."], "doubts": ["Some of these results are doubtful; see the notes after them."], "binding": {"value": {"quantity": "adsorption energy, which is negative where it binds. With its sign turned it's the barrier to desorption, if none lies in the way of adsorption", "eV": {"r²SCAN+rVV10": -0.33, "optB88-vdW": -0.26, "rev-vdW-DF2": -0.21, "RPBE": 0.36}, "agreement": "The slab's 3 methods with dispersion agree on the sign, and span 0.12 eV, or 36% of r²SCAN+rVV10's value. RPBE, without dispersion, has the opposite sign to r²SCAN+rVV10."}, "held_by": "no bond or hydrogen bond, going by distances", "shortest_distances_Å": {"its O to the face's H": 2.36}, "states": {"the surface alone": {"bonded_neighbours_Å": {"Si106": "N119 1.82, C107 1.86, C110 1.87, C114 1.89", "H108": "C107 1.10"}, "bader_charges_e": {"Si106": 2.96, "H108": -0.01}, "work_function_eV": 2.84, "dipole_e_Å": 1.8}, "the free molecule": {"bonded_neighbours_Å": {"O148": "H149 0.96, H150 0.96"}, "bader_charges_e": {"O148": -1.13}, "homo_lumo_gap_eV": {"r²SCAN+rVV10": 7.22}}, "the bound molecule": {"bonded_neighbours_Å": {"Si106": "N119 1.83, C107 1.86, C110 1.87, C114 1.88", "H108": "C107 1.09", "O148": "H150 0.96, H149 0.98"}, "bader_charges_e": {"Si106": 2.96, "H108": 0.0, "O148": -1.18, "sum over the atoms from the gas": -0.05}, "work_function_eV": 2.94, "dipole_e_Å": 1.72}}, "vibrations": {"method": "r²SCAN+rVV10, harmonic, with imaginary wavenumbers written as negative", "moving_atoms": "H2O", "zero_point_energy_less_the_reactants_eV": 0.07, "wavenumbers_per_cm": [3835, 3538, 1631, 487, 375, 256, 154, 123, 115]}, "positions_Å": "Si106 8.63 5.29 15.75; C107 8.83 3.80 14.64; H108 9.28 2.99 15.21; C110 9.95 6.60 15.96; C114 8.25 4.69 17.50; N119 7.13 6.12 15.12; O148 11.24 3.55 16.42; H149 11.29 3.57 15.45; H150 12.02 4.02 16.71"}, "reactions": [{"sort": "the group's replacement by the co-reactant", "equation": "C₅H₁₄NSi* + H₂O → SiMe₃(NMe₂) + OH*", "reacting_bonds": {"where_the_path's_search_began": "at a W atom bonded to one C and ten W, for the first molecule that was tried", "bonds_to_form": ["H149–C107"], "bonds_to_break": ["O148–H149"], "pairs_that_the_search_drew_together": ["O148–W77"], "bonds_free_to_break_or_stay": ["C107–W73", "C107–W77", "N119–W74"]}, "outcome": "One saddle was found on the path. The product has a lower form, which a learned potential found and DFT relaxed, and the way to it wasn't calculated.", "values": [{"quantity": "barrier, from the bound molecule to the highest saddle", "eV": {"r²SCAN+rVV10": 0.61, "optB88-vdW": 0.48, "rev-vdW-DF2": 0.51, "RPBE": 0.51}, "agreement": "The slab's 3 methods with dispersion span 0.13 eV, or 21% of r²SCAN+rVV10's value."}, {"quantity": "energy of the highest saddle, from the reactants apart", "eV": {"r²SCAN+rVV10": 0.29, "optB88-vdW": 0.22, "rev-vdW-DF2": 0.3, "RPBE": 0.87}, "agreement": "The slab's 3 methods with dispersion agree on the sign, and span 0.08 eV, or 28% of r²SCAN+rVV10's value. RPBE, without dispersion, has the same sign as r²SCAN+rVV10."}, {"quantity": "reaction energy with all the products on the surface, from the reactants apart", "eV": {"r²SCAN+rVV10": -0.66, "optB88-vdW": -0.8, "rev-vdW-DF2": -0.59, "RPBE": -0.27}, "agreement": "The slab's 3 methods with dispersion agree on the sign, and span 0.21 eV, or 32% of r²SCAN+rVV10's value. RPBE, without dispersion, has the same sign as r²SCAN+rVV10."}, {"quantity": "reaction energy with the by-product in the gas, from the reactants apart", "eV": {"r²SCAN+rVV10": 0.43, "optB88-vdW": 0.3, "rev-vdW-DF2": 0.32, "RPBE": -1.22}, "agreement": "The slab's 3 methods with dispersion agree on the sign, and span 0.13 eV, or 30% of r²SCAN+rVV10's value. RPBE, without dispersion, has the opposite sign to r²SCAN+rVV10."}, {"quantity": "the same, with the product in its settled form", "eV": {"r²SCAN+rVV10": 0.1, "optB88-vdW": 0.02, "rev-vdW-DF2": 0.02, "RPBE": -1.47}, "agreement": "The slab's 3 methods with dispersion agree on the sign, and span 0.08 eV, or 80% of r²SCAN+rVV10's value. RPBE, without dispersion, has the opposite sign to r²SCAN+rVV10."}, {"quantity": "desorption energy of the by-product, which includes the surface's relaxation afterwards, with no barrier searched for", "eV": {"r²SCAN+rVV10": 1.09, "optB88-vdW": 1.09, "rev-vdW-DF2": 0.91, "RPBE": -0.95}, "agreement": "The slab's 3 methods with dispersion agree on the sign, and span 0.18 eV, or 17% of r²SCAN+rVV10's value. RPBE, without dispersion, has the opposite sign to r²SCAN+rVV10."}], "states": [{"state": "the path's start", "is": "a minimum", "energy_eV": -0.01, "lengths_Å": {"H149–C107": 2.14, "O148–H149": 0.98, "O148–W77": 3.49, "C107–W73": 3.35, "C107–W77": 2.27, "N119–W74": 2.42}, "other_bonds_since_the_reactants": "W82–O148 formed, and W73–H109 parted"}, {"state": "the saddle", "is": "a saddle", "energy_eV": 0.29, "lengths_Å": {"H149–C107": 1.42, "O148–H149": 1.21, "O148–W77": 3.29, "C107–W73": 3.69, "C107–W77": 2.4, "N119–W74": 2.46}, "angles_deg": {"O148–H149–C107": 167, "W73–C107–H149": 123, "W77–C107–H149": 76}, "imaginary_wavenumber_per_cm": 1168, "bonded_neighbours_Å": {"W73": "10 W at 2.64 to 3.19", "W74": "N119 2.46, 10 W at 2.72 to 3.21", "W77": "H109 2.16, C107 2.40, 10 W at 2.71 to 3.25", "C107": "H108 1.10, H109 1.12, Si106 1.84, W77 2.40", "N119": "C120 1.48, C118 1.48, Si106 1.83, W74 2.46", "O148": "H150 0.97, H149 1.21, W82 2.16", "H149": "O148 1.21"}, "bader_charges_e": {"W73": -0.06, "W74": 0.17, "W77": 0.22, "C107": -1.25, "N119": -1.43, "O148": -1.21, "H149": 0.48}, "work_function_eV": 2.86, "dipole_e_Å": 1.79, "other_bonds_since_the_reactants": "W77–H109 and W82–O148 formed, and W73–H109 parted"}, {"state": "the path's end", "is": "a minimum", "energy_eV": -0.66, "lengths_Å": {"H149–C107": 1.1, "O148–H149": 2.75, "O148–W77": 3.57, "C107–W73": 3.94, "C107–W77": 3.34, "N119–W74": 2.51}, "bonded_neighbours_Å": {"W73": "10 W at 2.65 to 3.19", "W74": "N119 2.51, 10 W at 2.71 to 3.21", "W77": "10 W at 2.66 to 3.22", "C107": "H109 1.09, H108 1.10, H149 1.10, Si106 1.86", "N119": "C120 1.48, C118 1.48, Si106 1.82, W74 2.51", "O148": "H150 0.96, W82 1.97", "H149": "C107 1.10"}, "bader_charges_e": {"W73": -0.07, "W74": 0.15, "W77": -0.02, "C107": -0.79, "N119": -1.44, "O148": -1.19, "H149": 0.01}, "work_function_eV": 2.81, "dipole_e_Å": 1.83, "other_bonds_since_the_reactants": "W82–O148 formed, and W73–H109 parted"}, {"state": "the surface after the step", "is": "a minimum", "lengths_Å": {"O148–W77": 3.55}, "bonded_neighbours_Å": {"W73": "10 W at 2.67 to 3.17", "W74": "10 W at 2.68 to 3.15", "W77": "10 W at 2.65 to 3.22", "O148": "H150 0.96, W82 1.96"}, "bader_charges_e": {"W73": -0.07, "W74": -0.09, "W77": -0.06, "O148": -1.18}, "work_function_eV": 3.25, "dipole_e_Å": 1.47, "other_bonds_since_the_reactants": "W82–O148 formed"}, {"state": "the leaving gas", "is": "a molecule of SiC₅H₁₅N", "lengths_Å": {"H149–C107": 1.09}, "bonded_neighbours_Å": {"C107": "H109 1.09, H149 1.09, H108 1.09, Si106 1.87", "N119": "C120 1.45, C118 1.45, Si106 1.73", "H149": "C107 1.09"}, "bader_charges_e": {"C107": -0.73, "N119": -1.51, "H149": 0.0}, "homo_lumo_gap_eV": {"r²SCAN+rVV10": 4.76}}, {"state": "the settled product", "bonded_neighbours_Å": {"W73": "10 W at 2.67 to 3.16", "W74": "10 W at 2.68 to 3.14", "W77": "10 W at 2.66 to 3.22", "O148": "H150 0.97, W82 2.14, W66 2.16"}, "bader_charges_e": {"W73": -0.07, "W74": -0.08, "W77": -0.08, "O148": -1.23}, "work_function_eV": 3.21, "dipole_e_Å": 1.5}], "vibrations_at_its_top": {"method": "r²SCAN+rVV10, harmonic, with imaginary wavenumbers written as negative", "moving_atoms": "C5H17NOSi", "zero_point_energy_less_the_reactants_eV": -0.01, "wavenumbers_per_cm": [3704, 3099, 3085, 3083, 3081, 3061, 3037, 3033, 3009, 2994, 2984, 2943, 2936, 2926, 2922, 2631, 1480, 1475, 1470, 1464, 1455, 1448, 1439, 1437, 1431, 1425, 1403, 1338, 1269, 1262, 1261, 1228, 1164, 1112, 1098, 1031, 1023, 979, 928, 904, 867, 841, 811, 764, 742, 719, 693, 671, 664, 611, 588, 541, 468, 451, 381, 378, 368, 338, 331, 318, 278, 266, 245, 237, 229, 214, 213, 197, 156, 140, 119, 81, 57, 53, -1173]}, "positions_Å": {"the saddle": "W73 7.53 3.28 12.58; W74 7.33 6.01 12.79; W77 10.01 4.37 12.76; W82 12.51 5.54 12.72; Si106 8.91 5.70 16.05; C107 9.91 4.43 15.16; H108 10.44 3.76 15.85; H109 9.18 3.74 14.65; C110 9.78 7.35 16.22; H111 9.20 8.04 16.84; H112 9.99 7.86 15.27; H113 10.73 7.17 16.74; C114 8.60 5.13 17.81; H115 8.18 4.12 17.86; H116 7.95 5.79 18.39; H117 9.57 5.10 18.33; C118 6.36 4.89 15.70; N119 7.28 5.96 15.25; C120 6.71 7.23 15.75; H121 6.75 3.91 15.44; H122 5.39 5.01 15.20; H123 6.20 4.95 16.79; H124 6.71 7.26 16.85; H125 5.69 7.32 15.40; H126 7.28 8.08 15.37; O148 12.19 5.65 14.85; H149 11.12 5.10 14.85; H150 11.96 6.58 14.98", "the surface after the step": "W73 7.54 3.29 12.63; W74 7.32 6.01 12.65; W77 10.01 4.38 12.62; W82 12.49 5.54 12.83; O148 12.45 5.80 14.77; H150 11.62 6.18 15.07"}}], "rates": {"about": "Rates are by transition-state theory, from each named method's energies on r²SCAN+rVV10's structures, with a value for each temperature. The spread is the range of the methods' logarithms. rev-vdW-DF2 and optB88-vdW are close kin, so their agreement shows little. Gases are ideal, with their translation, rigid rotation, symmetry number and spin. Calculated vibrations are r²SCAN+rVV10's harmonic ones, of the whole molecule and of the surface's light atoms that it engages. A small imaginary one counts as real, and any under 50 cm⁻¹ is raised to that. Every site is taken to cover 0.2 nm², to match the calculated one, to ignore its neighbours and to trap each molecule that strikes it while it's empty. Desorption follows from that by detailed balance. “At once” marks a constant over kT/h, about 10¹³ s⁻¹, where this theory fails and no spread is given. A reaction's rate is how fast an unreacted site is converted for good, if that were its only reaction. A layer's group that leaves as a molecule counts as lost only once it's in the gas. The rate includes the wait for a molecule, so it can't exceed the collisions, and methods that all reach that limit may still differ on the barrier. Tunnelling, other conformers and a weakly bound molecule's free gliding are left out, so the spread isn't the whole error. These are single steps on an ideal face, and not rates of growth.", "celsius": [150, 250, 350, 450], "gas_pressure_Pa": 10, "log10_collisions_with_a_site_per_second": [4.8, 4.7, 4.7, 4.7], "the_whole_molecule": {"vibrations": "calculated", "entropy_of_adsorption_J_per_mol_K_at_250_C_and_1_bar": -130, "desorption": {"log10_rate_constant_per_second": {"r²SCAN+rVV10": [12.6, "at once", "at once", "at once"], "rev-vdW-DF2": ["at once", "at once", "at once", "at once"], "optB88-vdW": ["at once", "at once", "at once", "at once"]}}, "log10_share_of_sites_taken_if_it_did_not_react": {"r²SCAN+rVV10": [-7.9, -8.4, -8.8, -9.1], "rev-vdW-DF2": [-9.3, -9.6, -9.8, -9.9], "optB88-vdW": [-8.7, -9.1, -9.3, -9.5], "spread": [1.4, 1.2, 1.0, 0.8]}}, "reactions": [{"equation": "C₅H₁₄NSi* + H₂O → SiMe₃(NMe₂) + OH*", "vibrations": "calculated", "over_its_transition_state_from_the_bound_molecule": {"log10_prefactor_per_second_at_250_C": 11.5, "arrhenius_activation_energy_eV_at_250_C": {"r²SCAN+rVV10": 0.51, "rev-vdW-DF2": 0.41, "optB88-vdW": 0.37}, "log10_rate_constant_per_second": {"r²SCAN+rVV10": [5.5, 6.6, 7.4, 8.0], "rev-vdW-DF2": [6.7, 7.6, 8.2, 8.7], "optB88-vdW": [7.1, 7.9, 8.5, 8.9], "spread": [1.6, 1.3, 1.1, 0.9]}}, "log10_reverse_rate_constant_per_second": {"r²SCAN+rVV10": [1.7, 3.6, 4.8, 5.8], "rev-vdW-DF2": [2.4, 4.1, 5.3, 6.1], "optB88-vdW": [0.9, 2.9, 4.3, 5.3], "spread": [1.5, 1.2, 1.0, 0.8]}, "desorption_of_its_by_product": {"log10_prefactor_per_second_at_250_C": 19.4, "arrhenius_activation_energy_eV_at_250_C": {"r²SCAN+rVV10": 1.02, "rev-vdW-DF2": 0.85, "optB88-vdW": 1.03}, "log10_rate_constant_per_second": {"r²SCAN+rVV10": [7.2, 9.5, 11.1, 12.2], "rev-vdW-DF2": [9.3, 11.2, 12.5, "at once"], "optB88-vdW": [7.1, 9.5, 11.0, 12.1], "spread": [2.2, 1.7, 1.5, null]}}, "log10_chance_that_a_colliding_molecule_reacts_before_it_leaves": {"r²SCAN+rVV10": [-7.2, -6.5, -6.1, -5.7], "rev-vdW-DF2": [-7.4, -6.7, -6.2, -5.8], "optB88-vdW": [-6.3, -5.9, -5.5, -5.2], "spread": [1.1, 0.8, 0.7, 0.6]}, "log10_rate_per_site_per_second": {"r²SCAN+rVV10": [-2.4, -1.8, -1.4, -1.1], "rev-vdW-DF2": [-2.6, -2.0, -1.5, -1.2], "optB88-vdW": [-1.6, -1.1, -0.8, -0.6], "spread": [1.0, 0.9, 0.7, 0.6]}}]}, "notes_on_the_results": {"doubts": ["The layer is crowded, in that its weakest molecule gains 0.3 eV less than a lone one in r²SCAN+rVV10. Any one molecule's loss can relieve that, so a fast loss may only thin the layer."]}, "run_times": ["r²SCAN+rVV10 relaxation, with the learned potential PET-MAD choosing the steps, 7 runs (128 to 150 atoms): 204 to 625 s each on 16 vCPUs (AMD EPYC, Intel Xeon).", "r²SCAN+rVV10 single point, with a search for lower electronic states, 10 runs (128 to 150 atoms): 928 to 2,729 s each on 16 vCPUs (AMD EPYC, Intel Xeon).", "r²SCAN+rVV10 relaxation of a molecule in the DFT code, with the learned potential PET-MAD choosing the steps, 2 runs (3 to 22 atoms): 14 to 100 s each on 8 vCPUs (AMD EPYC, Intel Xeon).", "r²SCAN+rVV10 single point of a molecule in the DFT code, with a search for lower electronic states, 2 runs (3 to 22 atoms): 15 to 61 s each on 8 vCPUs (AMD EPYC, Intel Xeon).", "search for the step's paths with the learned potential PET-MAD and D3(BJ) (150 atoms): 3,639 s on 32 vCPUs (Intel Xeon).", "r²SCAN+rVV10 search for saddles and their ends in the DFT code, with the learned potential PET-MAD choosing the steps (150 atoms): 5,116 s on 16 vCPUs (Intel Xeon).", "anneals by molecular dynamics, and relaxations with a learned potential, and not DFT (128 atoms): 49 s on one shared H100.", "rev-vdW-DF2 single point, with a search for lower electronic states, 2 runs (128 to 147 atoms): 494 to 817 s each on 16 vCPUs (AMD EPYC, Intel Xeon).", "optB88-vdW single point, with a search for lower electronic states, 2 runs (128 to 147 atoms): 423 to 531 s each on 16 vCPUs (AMD EPYC).", "RPBE single point, with a search for lower electronic states, 2 runs (128 to 147 atoms): 432 to 457 s each on 16 vCPUs (AMD EPYC).", "rev-vdW-DF2 single point of a molecule in the DFT code, with a search for lower electronic states, 2 runs (3 to 22 atoms): 9 to 27 s each on 8 vCPUs (AMD EPYC).", "optB88-vdW single point of a molecule in the DFT code, with a search for lower electronic states, 2 runs (3 to 22 atoms): 16 to 24 s each on 8 vCPUs (AMD EPYC).", "RPBE single point of a molecule in the DFT code, with a search for lower electronic states, 2 runs (3 to 22 atoms): 6 to 13 s each on 8 vCPUs (AMD EPYC).", "rev-vdW-DF2 single points on 4 structures in the DFT code, with a search for lower electronic states (150 atoms): 1,925 s on 16 vCPUs (AMD EPYC).", "optB88-vdW single points on 4 structures in the DFT code, with a search for lower electronic states (150 atoms): 2,894 s on 16 vCPUs (Intel Xeon).", "RPBE single points on 4 structures in the DFT code, with a search for lower electronic states (150 atoms): 1,862 s on 16 vCPUs (AMD EPYC).", "r²SCAN+rVV10 force constants by finite differences in the DFT code, 8 runs (128 to 150 atoms): 927 to 14,719 s each on 16 vCPUs (AMD EPYC, Intel Xeon).", "r²SCAN+rVV10 force constants by finite differences in the DFT code, 2 runs (3 to 22 atoms): 57 to 4,936 s each on 8 vCPUs (AMD EPYC, Intel Xeon)."]}